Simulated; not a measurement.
{"formula": "Rb2NaPuBr5", "space_group": "Cmc2_1", "property": "orbital make-up of the electronic states", "method": {"name": "r²SCAN+U (U = 1 eV on Pu), with Löwdin's projections of the states", "program": "dft", "known_error": "We haven't tested it with a U on an f shell, and without a U another choice of orbitals often changes a share by 10 to 60% of itself, and typically moves a centre by 0.1 eV, or by 0.3 for an early metal's d and 0.7 for a metal's p."}, "notes": ["The DFT code projects the states on free atoms' orbitals, made orthogonal by Löwdin's method, and our own script averages over energy, so counts and shares are approximate.", "A shell's centre is the mean energy of the middle 80% of its filled states, over all its element's atoms, and its marks are the means around their 10% and 90% points. Its count includes its share of the bonds, so a formally empty shell has one too.", "Energies are from the valence-band top, and states are counted down to −12 eV, or −17 for Rb 4p, Pu 6d and Br 4p. A shell may have gaps between its marks, so its centre is a mean and needn't be a level. Weight in a distant band can pull a mark far out, and the centre too.", "The U lowers the filled states of the shell that it acts on and raises the empty ones, so these figures depend on its size.", "In reality the 5f states of Pu are much changed by spin–orbit coupling and by correlation, which are left out, so their figures are only a rough guide.", "The shares of the highest filled and the lowest empty state are means over any states that are degenerate with them. Those within 0.3 eV can differ, since a flatter band nearby can outweigh that state.", "The d shell of Pu is wide enough to take in part of the neighbours' states, so its weight in the filled states can be too high.", "These states are calculated without spin–orbit coupling, which would split Br 4p and Rb 4p.", "The remaining notes are on the crystal's structure and ground state.", "In our tests, r²SCAN+U put plutonium's dihalides, Pu₂Cl₅ and Pu₂Br₅ 40 to 110 meV per atom below mixtures of the metal and the trihalide. That is doubtful, since a study of the phase diagram of Pu and PuCl₃ found no lower chloride (Los Alamos report LADC-5728).", "The ground state's two gaps alone don't show whether spin–orbit coupling has inverted the bands.", "With spin–orbit coupling a gap in r²SCAN+U is usually too narrow, unless the bands are inverted, so it needn't be nearer the real one than the gap without.", "r²SCAN+U can choose the wrong magnetic order, or give one to a crystal that really has none."], "caution": "Some of these results are doubtful; see the notes after them.", "values": {"filled_shells": {"Rb 4p": {"electrons_per_atom": 6.0, "centre_eV": -12.91, "lower_mark_eV": -13.0, "upper_mark_eV": -12.8}, "Pu 6d": {"electrons_per_atom": 1.1, "centre_eV": -5.31, "lower_mark_eV": null, "upper_mark_eV": -4.4}, "Pu 5f": {"electrons_per_atom": 6.0, "centre_eV": -0.4, "lower_mark_eV": -0.9, "upper_mark_eV": 0.0}, "Br 4p": {"electrons_per_atom": 5.6, "centre_eV": -4.82, "lower_mark_eV": -5.6, "upper_mark_eV": -4.1}}, "shares_within_0.3_eV_of_the_valence_band_top_percent": {"Pu 5f": 97, "Br 4p": 1, "Pu 6d": 1, "the rest": 1}, "shares_within_0.3_eV_of_the_conduction_band_bottom_percent": {"Pu 6d": 55, "Br 4p": 3, "Pu 5f": 2, "the rest": 40}, "shares_of_the_highest_filled_state_percent": {"Pu 5f": 96, "Br 4p": 4}, "shares_of_the_lowest_empty_state_percent": {"Pu 6d": 17, "the rest": 82}, "other_spins_edge_below_the_valence_band_top_eV": 3.9, "other_spins_edge_above_the_conduction_band_bottom_eV": 0.34, "top_and_bottom_have_opposite_spins": false}, "structure": {"cell": {"a": 4.602, "b": 19.556, "c": 14.343}, "sites": [["Rb", "4a", 0, 0.1054, 0], ["Rb", "4a", 0, 0.1292, 0.3899], ["Na", "4a", 0, 0.482, 0.2211], ["Pu", "4a", 0, 0.2127, 0.6775], ["Br", "4a", 0, 0.062, 0.6302], ["Br", "4a", 0, 0.2803, 0.0356], ["Br", "4a", 0, 0.3045, 0.316], ["Br", "4a", 0, 0.3673, 0.6891], ["Br", "4a", 0, 0.4979, 0.911]], "relaxed_in": "r²SCAN+U (U = 1 eV on Pu)", "starting_structure": "a calculated one from the Alexandria database"}, "ground_state": {"method": "r²SCAN+U", "program": "dft", "energy_above_hull_meV_per_atom": 8, "magnetic_order": "ferromagnetic", "kind_of_order_is_decided_in_this_method": false}, "notes_on_the_results": {"notes": ["Part of Pu 6d lies far down, among the s bands, which pull its lower mark down to −7.5 eV, so that isn't given as a value.", "The highest energy at which Rb 4p holds most of the states is −12.81 eV, and the next band begins 6.65 eV above that.", "The rest of the states lies in shells that aren't named, such as most elements' outer s, or in no orbital, as between the atoms. At the conduction-band bottom it is so large that the named shells are a poor description. Most metals' empty p shells aren't projected on, so their neighbours' counts and shares take in part of that weight.", "The remaining notes are on the crystal's structure and ground state.", "The crystal's relaxation moved far from the starting structure.", "The lowest calculated mixture of competing phases rests on the fitted energy of Pu, with which that metal's compounds can be off by 1 eV for each of its atoms. Alloys and other metal-rich compounds of Pu are left out in r²SCAN+U, and one of them might lower the mixture.", "The ground state's moments on plutonium are the spins alone, without the orbital moments that spin–orbit coupling brings. The real moments on plutonium, and their order, may be quite different, or they may vanish.", "The magnetic order is undecided, since the lowest states are too close to rank with confidence.", "The gap depends on the order: in r²SCAN+U and on the same k-points, another state, with opposed spins and no net moment, has a gap that is 0.08 eV wider.", "The electrons with a U may settle in several states, and this is the lowest that a search found in this cell."]}, "run_times": {"this_property": ["r²SCAN+U single point with density of states (18 atoms, 147 k-points, 676-point k-mesh for the density of states, spin-polarised): 7.7 min on 16 vCPUs (Intel Xeon)."]}}